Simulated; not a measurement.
{"formula": "NiAsTe", "space_group": "Pmn2_1", "property": "optical response and colour of a metal", "method": {"name": "r²SCAN", "program": "dft", "known_error": "In our tests on 21 metals, its reflectance near 633 nm missed the measured one by 4 percentage points in the median, but by 19 to 28 in copper, TiN and AuAl₂, and in an earlier test by 38 in VN."}, "notes": ["The spectrum is that of independent particles, without local fields or spin–orbit coupling. The free electrons' damping isn't calculated, but taken as 0.1 eV. The transitions between bands are smeared by 0.1 eV, and their lifetimes, which would smooth peaks and dips, are left out.", "A reflectance is a flat surface's at normal incidence, and the colour is that of its mirror reflection in daylight. They and ε are means over polarisations. The film is free-standing and has that mean ε, and the sunlight is AM1.5G. The sphere is far smaller than the wavelength, and a value for a range is a mean over photon energy.", "The lowest plasmon is taken as the first energy at which ε₁ rises through zero with an ε₂ under 2, or under 5 if that zero is sharp. The strongest peak of energy loss can lie far higher."], "values": {"unscreened_plasma_energy_of_free_electrons_eV": 4.61, "least_unscreened_plasma_energy_over_polarisations_eV": 4.16, "polarisation_of_plasmon_and_onset": "along c", "lowest_plasmon_eV": 6.23, "interband_onset_eV": null, "reflectance_percent": {"450 nm": 56, "550 nm": 55, "633 nm": 56, "650 nm": 56}, "permittivity_at_633_nm": {"ε1": 3.9, "ε2": 27}, "interband_ε2": {"0.5 eV": 42, "0.75 eV": 25, "1 eV": 25, "1.25 eV": 22, "1.5 eV": 23, "2 eV": 26, "3 eV": 17, "5 eV": 7.4}, "colour_CIELAB": {"L*": 80, "a*": 0, "b*": 0, "C*": 0}, "sunlight_absorbed_by_an_opaque_piece_percent": 42, "daylight_through_a_10_nm_film_percent": 18, "width_of_hyperbolic_range_eV": 0.0, "absorption_of_a_small_sphere_in_water_um2_per_um3": {"400 to 700 nm": 12, "700 to 1350 nm": 5.2}, "mean_interband_ε2_from_800_to_2500_nm": 25}, "structure": {"cell": {"a": 3.812, "b": 5.038, "c": 6.072}, "sites": [["As", "2a", 0, 0.0283, 0], ["Ni", "2a", 0, 0.2256, 0.3624], ["Te", "2a", 0, 0.46, 0.7362]], "relaxed_in": "r²SCAN", "starting_structure": "a guess, made by putting other elements into a known structure and scaling its cell"}, "ground_state": {"method": "r²SCAN", "program": "dft", "energy_above_hull_meV_per_atom": 57, "magnetic_order": "none"}, "notes_on_the_results": {"notes": ["The free electrons' plasma energy is 4.61 eV (4.2 along a, 4.7 along b and 4.9 along c). The plasmon is given for light polarised along c, where the crystal conducts best. That polarisation's ε₁ first rises through zero at 1.21 eV, but with an ε₂ of 16 that is too damped to count as a plasmon. The lowest zero that is sharp, or has little loss, is the plasmon at 6.23 eV. By axis, the lowest plasmons are: none under 8 eV (a zero at 0.88 eV is too damped) along a, none under 8 eV (a zero at 0.86 eV is too damped) along b and 6.23 eV (a zero at 1.21 eV is too damped) along c.", "For light polarised along c, the ε₂ of the transitions between bands is already over 1 at 0.3 eV, the lowest energy that is looked at, so no onset is given. A clear window, in which it stays under 1 just above the plasmon, is looked for only where the plasmon lies under 5 eV.", "At 633 nm, depending on the polarisation, it reflects 59% along a, 56% along b and 54% along c, a contrast of 5 points.", "The absorption of a small sphere of it in water has no strong, clear peak between 0.5 and 5 eV, but rises to 68 μm² per μm³ by 5 eV. The sphere's plasmon needs ε₁ near −3.5 and a small ε₂.", "From 5.54 eV to 6.75 eV, ε₁ is negative for one polarisation and positive for another, and that is the widest of several such stretches. But to count as hyperbolic it has to be larger in size than ε₂ in both, and no such range is 0.05 eV wide. Within that stretch it comes nearest at 6.20 eV, where ε is 1.5 + 5.3i along a, −4.1 + 4.9i along b and −0.26 + 4.1i along c.", "The remaining notes are on the crystal's structure and ground state.", "Another structure of this formula, one built by analogy with a form of FeAsTe, in space group P2_1/c, lies 10 meV per atom below the crystal."]}, "run_times": {"this_property": ["r²SCAN single point with independent-particle optics (6 atoms, 480 k-points, 240-point k-mesh for the optics, 95 bands, k·p interpolation between the k-points): 3.0 min on 4 vCPUs (Intel Xeon)."]}}